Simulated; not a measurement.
{"formula": "Fe2PtI8", "space_group": "C2/m", "property": "magnetic ground state among collinear orders", "method": {"name": "r²SCAN+U+rVV10 (U = 2.5 eV on Fe)", "program": "dft", "known_error": "On oxides and halides with a U in our tests, it told rightly whether a magnet has a net moment or is an antiferromagnet in 158 of 184, missed measured ordered moments by 0.3 μB on average, and gave an order to 10 of 11 that really have none. Its competing phases and elements may have used any of our builds. Put on one zero, their energies agreed within 0.13 meV per atom in nine of ten, but about one magnetic run in fifty ended in another state."}, "notes": ["The moments are spins alone, and a site's is that within a sphere whose radius is about 0.4 of its atom's shortest bond.", "A label such as I1 counts that element's sites, in the structure's order.", "The values with spin–orbit coupling rest on a further run, with no atom moved and the spins started along c. All the others leave it out.", "In our tests on five chlorides and bromides, the gap in r²SCAN with a U was up to 1.5 eV too narrow.", "With spin–orbit coupling a gap in r²SCAN+U+rVV10 is usually too narrow, so it needn't be nearer the real one than the gap without."], "caution": "Some of these results are doubtful; see the notes after them.", "structure": {"cell": {"a": 13.611, "b": 8.29, "c": 7.567, "beta": 95}, "sites": [["Fe", "4i", 0.2062, 0, 0.3376], ["Pt", "2a", 0, 0, 0], ["I", "4i", 0.1575, 0, 0.6503], ["I", "4i", 0.3879, 0, 0.3175], ["I", "8j", 0.1163, 0.2274, 0.1431]], "relaxed_in": "r²SCAN+U+rVV10 (U = 2.5 eV on Fe)", "starting_structure": "a calculated one, made by putting other elements into a structure from the Materials Project or the Crystallography Open Database and relaxing it with the learned potential PET-OMat"}, "values": {"magnetic_order": "antiferromagnetic", "kind_of_order_is_decided_in_this_method": true, "net_moment_μB_per_formula_unit": 0.0, "site_moments_μB": {"Fe": [3.78, -3.78], "I1": [0.13, -0.13], "I2": [0.14, -0.14], "I3": [0.09, -0.09]}, "with_spin_orbit": {"sizes_of_spin_moments_μB": {"Fe": 3.75}}, "without_it_on_the_same_k_points": {"sizes_of_spin_moments_μB": {"Fe": 3.77}}, "list_of_orders": [{"order": "the ground state's order (spins opposed in none of the Fe–Fe pairs at 4.92 Å, all at 6.29 Å and all at 6.81 Å)", "energy_meV_per_magnetic_atom": -23}, {"order": "spins opposed in all of the Fe–Fe pairs at 4.92 Å, all at 6.29 Å and all at 6.81 Å", "energy_meV_per_magnetic_atom": -22}, {"order": "spins opposed in half of the Fe–Fe pairs at 4.92 Å, none at 6.29 Å and half at 6.81 Å", "energy_meV_per_magnetic_atom": -22}, {"order": "spins opposed in all of the Fe–Fe pairs at 4.92 Å, none at 6.29 Å and all at 6.81 Å", "energy_meV_per_magnetic_atom": -19.5}, {"order": "parallel spins", "energy_meV_per_magnetic_atom": 0}]}, "ground_state": {"method": "r²SCAN+U+rVV10", "program": "dft", "energy_above_hull_meV_per_atom": 131}, "notes_on_the_results": {"notes": ["By their coarse meshes of k-points, the list's energies can be several meV off.", "The crystal's relaxation moved far from the starting structure.", "Spins are parallel out to 4.91 Å, and opposed in all of the Fe–Fe pairs at 6.32 Å and in all at 6.77 Å.", "This is the lowest state found from 18 collinear starts. The list's distances and energies, per Fe, are from rougher runs with fewer k-points, on the structure relaxed from parallel spins. With the two compared states relaxed and with the full k-points, this state lies 24 meV per Fe below parallel spins. The list leaves out further states, from −18.7 up.", "The ground state's band edges weren't searched for again with spin–orbit coupling, so its gap with that may be too wide."]}}